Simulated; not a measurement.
{"formula": "CaP4", "space_group": "P2_1/c", "property": "surface energy and band edges", "of": {"face": "(0 0 1)", "terminations": ["Ca, with P at 0.79 Å beneath it as cut", "P, with P at 1.07 Å and P at 1.22 Å beneath it as cut"]}, "method": {"name": "r²SCAN on a slab, with HSE06 for the band edges that are marked so", "program": "dft", "known_error": "In our tests on ten faces, ionisation energies were on average 0.4 eV off in HSE06 and 0.8 in r²SCAN, and up to 1.1 and 1.7 too low (MgO), and seven faces' affinities 0.3 and 0.4 eV off on average, and up to 0.9 and 1.2; the surface energy is untested."}, "notes": ["The cut breaks 10.0 Ca–P (2.87 to 3.15 Å) and 3.3 P–P (2.29 Å) bonds per nm², for the two new faces together.", "The slab's two sides differ, so its energy and stress are their means, and any pair of numbers is in the order of the terminations.", "The slab is bare and stoichiometric. A learned potential (PET-OMat) chose its cut and starting positions, from which r²SCAN relaxed it, with its middle held. A reconstruction may have been missed."], "caution": "Some of these results are doubtful; see the notes after them.", "structure": {"cell": {"a": 5.722, "b": 5.239, "c": 7.814, "beta": 98.23}, "sites": [["Ca", "2a", 0, 0, 0], ["P", "4e", 0.2876, 0.2052, 0.7595], ["P", "4e", 0.4043, 0.5961, 0.1016]], "relaxed_in": "r²SCAN", "starting_structure": "a calculated one from the Alexandria database", "slab": {"atoms": 30, "thickness_A": 23.2, "surface_cell": {"a": 5.24, "b": 5.72, "gamma": 90.0}}}, "values": {"mean_surface_energy_J_per_m2": 0.78, "ionisation_energy_eV": [3.83, 5.21], "electron_affinity_eV": [3.24, 4.63], "ionisation_energy_hse06_eV": [4.16, 5.45], "electron_affinity_hse06_eV": [3.07, 4.36], "mean_tensile_surface_stress_averaged_over_directions_N_per_m": -0.7, "outer_atoms_move_out_from_slab_middle_A": [{"Ca": -1.12}, {"P": -0.84}]}, "ground_state": {"method": "r²SCAN", "program": "dft", "energy_above_hull_meV_per_atom": 12, "magnetic_order": "none"}, "notes_on_the_results": {"notes": ["Relaxing moves Ca atoms by up to 1.6 Å, so the values are of a face that has rearranged, and may no longer end as it was cut.", "Another cut of this face gives 0.84 J/m², as the mean of its two sides.", "Another cut of this face gives 0.88 J/m².", "The remaining notes are on the crystal's structure and ground state.", "At its size, the gap in r²SCAN is typically 20 to 40% too narrow, by our tests, and can be under half the real one."]}, "run_times": {"this_property": ["The learned potential PET-OMat, first guess at the structure, which DFT may not use (10 atoms): 13 s on 4 vCPUs (AMD EPYC).", "The learned potential PET-OMat, screening and relaxations of candidate slabs, 3 runs (at most 128 atoms): from 55 s (1 face) to 5.1 min (12 faces) on 16 vCPUs (AMD EPYC), summing to 7.5 min.", "r²SCAN relaxation in a fixed cell, 12 runs (cell with vacuum): from 20 s (30 atoms, 21 k-points, 5 steps) to 2.5 min (40 atoms, 28 k-points, 5 steps) on 16 vCPUs, summing to 11 min.", "r²SCAN single point, 22 runs: from 6 s (20 atoms, 75 k-points) to 2.5 min (60 atoms, 60 k-points, cell with vacuum) on 16 vCPUs, summing to 14 min.", "r²SCAN single point, 4 runs: from 12 s (10 atoms, 144 k-points) to 33 s (30 atoms, 8 k-points, cell with vacuum) on 4 vCPUs (AMD EPYC), summing to 83 s.", "HSE06 single point with band energies (10 atoms, 75 k-points, bands at 3 k-points): 17 s on 16 vCPUs (AMD EPYC).", "r²SCAN single point with band energies, 2 runs (10 atoms, bands at 1 k-point): 8 s (75 k-points) and 9 s (80 k-points) on 4 vCPUs (AMD EPYC).", "r²SCAN single point with band energies, 3 runs (cell with vacuum): from 52 s (40 atoms, 24 k-points, bands at 22 k-points) to 67 s (30 atoms, 30 k-points, bands at 38 k-points) on 16 vCPUs (AMD EPYC), summing to 2.9 min.", "HSE06 single point, 5 runs (cell with vacuum): from 31 s (20 atoms, 12 k-points) to 1.9 min (40 atoms, 8 k-points) on 16 vCPUs (AMD EPYC), summing to 5.4 min.", "Together these used 11 vCPU-hours.", "These runs were for 5 cuts of its faces together."]}}